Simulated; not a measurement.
{"formula": "SrLaMgTaO6", "space_group": "F-43m", "property": "band gap under pressure", "method": {"name": "r²SCAN, from cells of slightly less and more volume with the shape and atoms relaxed, at 0 K", "program": "dft", "known_error": "In our tests of r²SCAN on nine mostly stiff crystals without moments, the gap's dE/d ln V was on average 1.0 eV from the measured one and its dE/dP 7 meV per GPa, though a soft crystal's error per GPa can be many times that."}, "notes": ["The slopes leave out spin–orbit coupling, which can change them.", "The remaining notes are on the crystal's structure and ground state.", "In a wide-gap oxide of Ti, V, Nb, Ta, Mo or W, the gap in r²SCAN is typically 0 to 15% below the measured edge of absorption, by our tests."], "caution": "Some of these results are doubtful; see the notes after them.", "values": {"gap_slope_with_pressure_meV_per_GPa": 26.1, "gap_slope_with_log_volume_eV": -4.19, "least_direct_gap_slope_with_log_volume_eV": -4.29, "hydrostatic_bulk_modulus_GPa": 161}, "structure": {"cell": {"a": 7.956}, "sites": [["Sr", "4a", 0, 0, 0], ["La", "4b", 0.5, 0.5, 0.5], ["Mg", "4c", 0.25, 0.25, 0.25], ["Ta", "4d", 0.75, 0.75, 0.75], ["O", "24g", 0.5029, 0.25, 0.25]], "relaxed_in": "r²SCAN", "starting_structure": "a calculated one from the Alexandria database"}, "ground_state": {"method": "r²SCAN", "program": "dft", "energy_above_hull_meV_per_atom": 56, "band_gap_eV": 3.82, "band_gap_with_spin_orbit_eV": 3.8, "magnetic_order": "none"}, "notes_on_the_results": {"notes": ["With 2% less and more volume (steps of 0.02 in ln V), and the shape and atoms relaxed, the pressure changes by +3.36 and −3.07 GPa, which is a bulk modulus of 161 GPa.", "The r²SCAN gap changes by +82 meV when squeezed and by −85 meV when stretched, so dE/d ln V is −4.19 eV and dE/dP is 26.1 meV per GPa.", "The least direct gap changes by +84 meV when squeezed and by −87 meV when stretched, so its dE/d ln V is −4.29 eV and its dE/dP is 26.7 meV per GPa.", "Its elastic constants didn't settle whether the structure is mechanically stable, and these results are for it with its symmetry kept.", "The remaining notes are on the crystal's structure and ground state.", "The crystal lies 56 meV per atom above another structure of this formula, one from the Materials Project in space group Pc."]}, "run_times": {"this_property": ["r²SCAN relaxation in a fixed cell, 3 runs (10 atoms, 7×7×7 k-mesh): from 11 s (1 step) to 20 s (3 steps) on 4 vCPUs (Intel Xeon), summing to 50 s.", "r²SCAN single point with band energies, 3 runs (10 atoms, 4×4×4 k-mesh): from 10 s (bands at 21 k-points) to 10 s (bands at 23 k-points) on 4 vCPUs (Intel Xeon), summing to 30 s.", "Together these used 5.3 vCPU-minutes."]}}